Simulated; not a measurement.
{"formula": "RaReH9", "space_group": "P6_3/mmc", "property": "refractive index and optical absorption", "method": {"name": "r²SCAN by independent particles, moved to HSE06's gap, without excitons, local fields, phonons or spin–orbit coupling", "program": "dft", "known_error": "In our tests on 54 crystals with direct gaps over 1.2 eV, it missed the refractive index measured below the gap by 3% on average, while Abbe numbers were about a quarter too high, and absorption near the edge was often only half the measured."}, "notes": ["If p, d or f levels of Re form a band edge, spin–orbit coupling mixes them, which can brighten a weak or forbidden transition, though not one that parity forbids, and can shrink the spread between polarisations.", "The remaining notes are on the crystal's structure and ground state.", "Nearly all the compounds of Ra from which the hull is built are copies of like elements' compounds, so a missing competing phase is likelier than usual.", "The gap in r²SCAN is typically 20 to 30% too narrow, by our tests.", "With spin–orbit coupling a gap in r²SCAN is usually too narrow, so it needn't be nearer the real one than the gap without."], "caution": "Some of these results are doubtful; see the notes after them.", "structure": {"cell": {"a": 5.315, "c": 9.908}, "sites": [["Ra", "2a", 0, 0, 0], ["Re", "2c", "1/3", "2/3", 0.25], ["H", "6h", 0.1531, 0.3062, 0.25], ["H", "12k", 0.4645, 0.929, 0.1293]], "relaxed_in": "r²SCAN", "starting_structure": "a guess, made by putting other elements into another crystal's structure, with its cell estimated from like compounds, by learned potentials and a fit to DFT's volumes"}, "values": {"refractive_index_at_long_wavelengths": 1.89, "electronic_permittivity": 3.58, "refractive_index_at_589_nm": 1.93, "refractive_index_at_589_nm_by_polarisation": {"across c": 1.91, "along c": 1.96}, "birefringence_at_long_wavelengths": 0.041, "birefringence_at_589_nm": 0.046, "abbe_number": 36, "onset_of_direct_absorption_at_1_per_μm_eV": 5.72, "onset_above_band_gap_eV": 0.41, "onset_of_direct_absorption_at_10_per_μm_eV": 6.12, "direct_absorption_at_589_nm_per_μm": 0, "efficiency_of_an_ideal_solar_cell_0.5_μm_thick_by_direct_absorption_percent": 0.0}, "ground_state": {"method": "r²SCAN", "program": "dft", "energy_above_hull_meV_per_atom": 0, "magnetic_order": "none"}, "notes_on_the_results": {"notes": ["Every transition is moved up by 0.70 eV, which makes the least direct gap 5.31 eV, as in HSE06. That is also its band gap.", "The transition across r²SCAN's least direct gap, at Γ, is weak: its Kane energy 2|p|²/m is 0.03 eV, as a mean over polarisations (0.05 across c and 0.00 along c). That is summed over the 2 transitions within about 0.03 eV of the lowest. The first transition at that point whose mean Kane energy is 1 eV or more lies 1.27 eV higher.", "Direct absorption that is under 1 per μm, but can still matter in a thick piece, begins at the least direct gap of 5.31 eV.", "Some polarisation reaches 1 per μm at 5.66 eV, and at 5.90 eV all of them do, a spread of 0.25 eV. By axis, it is first reached at 5.90 eV across c and 5.66 eV along c.", "Up to 12 eV, the mean ε₂, smoothed by 0.1 eV, has peaks of 5.0 at 7.2 eV, 5.9 at 9.6 eV, 5.3 at 10.4 eV and 5.3 at 10.9 eV.", "Spin–orbit coupling, which is left out, narrows the least direct gap by 0.28 eV, and may move the onsets by as much.", "The onsets share the error of HSE06's gap. In our tests on crystals other than halides to which it gave 4 to 6 eV, HSE06 missed 14 measured band gaps by 0.4 eV on average, nearly always too narrow, and 28 edges of absorption by as much, either way."]}, "run_times": {"this_property": ["HSE06 single point with band energies (22 atoms, 32 k-points, bands at 3 k-points): 17 s on 16 vCPUs (Intel Xeon).", "r²SCAN single point with independent-particle optics, 2 runs (22 atoms, 81 k-points): 20 s (1 k-point for the optics, 58 empty bands) and 7.3 min (77 empty bands, k·p interpolation between the k-points) on 4 vCPUs (Intel Xeon).", "Together these used 35 vCPU-minutes."]}}